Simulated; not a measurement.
{"material": "CuAl₂ on AlN(10-10)", "family": "contacts to nitride semiconductors", "design": {"semiconductor": "AlN", "face": "(10-10)", "contact": "CuAl2"}, "name": "CuAl₂ on AlN(10-10)", "semiconductor": "AlN", "semiconductor_face": "(10-10)", "contact": "CuAl2", "contact_structure": "relaxed from COD 9012196", "contact_space_group": "I4/mcm", "spin": "none, so any magnetic order is left out", "terminating_element": null, "segregated_element": null, "method": "Periodic cells of alternating semiconductor and contact, each with two interfaces and its own orientation of the contact, which takes the strain. The learned potential PET-MAD chose each cell's endings and arrangement. Our DFT code then relaxed all but the semiconductor's middle in r²SCAN (PAW, 480 eV). A barrier joins r²SCAN's Fermi level to the bulk's HSE06 band edges through the electrostatic potential in that middle, with spin–orbit coupling in the valence edge. It and the interface energy are means of the cell's two interfaces. The interface energy is against the bulk semiconductor and the strained contact, whose strain energy is the learned potential's, at the chemical potentials given, which are in the middle of any range that is left free, and against the pure element for any added atoms. That with no reservoir has each cell at the potentials that favour it least, of those that the two crystals allow. A relaxation has settled once its forces are under 0.12 eV/Å and the next step promises under 0.03 eV, or once they are under 0.35 eV/Å and two steps have gained under 0.03 eV.", "check_against_measurements": {"summary": "This method failed its comparison with measurements on such contacts. Against published electron barriers of 13 contacts on GaN and AlN, it was 1.16 eV off (root mean square), though studies of n-type and p-type layers differ by more than that among themselves. Within one study, the difference between two contacts was 1.00 eV off, which is worse than the 0.42 eV of predicting none. AlGaN₂, BN, most compounds and interface energies are unchecked. That comparison came before the search was made to favour stoichiometric faces, and a rerun of most of its cases was still worse than predicting none. The calculated gaps of GaN and AlN are 3.15 and 5.61 eV, against a measured 3.43 (Liu et al., MRS Proceedings) and 6.02 (Physical Review B 82, 075208, 2010). So these values are this method's, and aren't known to be a real contact's.", "properties": {}}, "notes": ["with one cell, the barrier is that of the arrangement found, and another search could give a different one", "every interface is clean and at 0 K; the search lets the outer 3 to 4 Å of each crystal mix, which for a reactive metal can take up most or all of the contact, as that may be only 11 Å thick", "the search is short and can miss the lowest arrangement, and the barriers have no image lowering or band bending", "the k-mesh is shifted to leave out the zone's centre, so states at a band's very edge aren't sampled; a negative barrier means that the Fermi level lies in the band, and its size is rough", "VASP supplied the band edges' small steps from the k-mesh to the true extrema, and the spin–orbit shift", "in choosing the cells, any more or less N than a stoichiometric face has was priced at whichever end of the semiconductor's range of chemical potentials favours it least"], "electron_barrier_eV": 2.61, "hole_barrier_eV": 3.0, "hse06_band_gap_eV": 5.61, "interface_energy_J_per_m2": 1.54, "interface_energy_with_no_reservoir_J_per_m2": 1.58, "values_are": "means over the cells", "cells_without_a_result": 0, "barrier_standard_error_eV": 0.27, "barrier_standard_error_is": "from the 0.27 eV by which such a contact's cells usually scatter", "chemical_potentials_against_the_elements_eV": {"Al": -0.12, "N": -3.14, "Cu": -0.24}, "cells": [{"contact_face": "(100)", "contact_strains_percent": [3.6, 3.5], "area_angstrom2": 30.9, "formula": "Al53Cu9N36", "electron_barrier_eV": 2.61, "hole_barrier_eV": 3.0, "interface_energy_J_per_m2": 1.54, "rough_electron_barriers_at_the_semiconductors_upper_and_lower_faces_from_the_field_in_its_middle_eV": [2.66, 2.55], "k_mesh": [6, 4, 1], "largest_force_eV_per_angstrom": 0.117, "relaxation_settled": true, "thickest_mixed_layer_angstrom": 0.0, "contact_atoms": 26, "contact_atoms_over_3.6_angstrom_from_the_semiconductors": 18, "structure_from_the_learned_potential": {"lattice_angstrom": [[0.0, 4.974, 0.0], [-6.212, 0.0, 0.0], [2.625, -1.427, 37.098]], "species": ["Al", "Al", "Cu", "Al", "Cu", "Al", "Al", "Al", "Al", "N", "N", "Al", "N", "Al", "N", "Al", "N", "N", "Al", "Al", "N", "N", "Al", "Al", "Al", "N", "Al", "N", "Al", "N", "Al", "N", "Al", "N", "Al", "N", "Al", "N", "Al", "N", "Al", "N", "Al", "N", "Al", "N", "Al", "N", "Al", "N", "Al", "N", "Al", "N", "Al", "N", "Al", "N", "Al", "N", "Al", "N", "Al", "N", "Al", "Al", "N", "N", "Al", "N", "N", "Al", "Al", "N", "Al", "N", "N", "Al", "Al", "N", "Al", "Al", "Cu", "Al", "Cu", "Cu", "Al", "Al", "Al", "Al", "Cu", "Cu", "Al", "Al", "Al", "Al", "Cu", "Cu"], "cartesian_positions_angstrom": [[-3.771, 4.342, -15.792], [-1.833, 1.733, -15.603], [-4.318, 2.0, -14.993], [-1.173, 4.203, -14.803], [-2.836, 0.506, -13.654], [-5.238, 0.229, -13.652], [-3.006, 2.961, -13.106], [-6.193, 2.628, -13.033], [-3.113, 4.999, -11.22], [-3.112, 3.095, -11.215], [-0.009, 3.071, -11.194], [-6.206, 4.968, -11.17], [-1.555, 0.6, -10.329], [-1.566, 2.486, -10.312], [-4.652, 0.607, -10.304], [-4.654, 2.492, -10.308], [-1.557, 3.08, -8.536], [-4.658, 3.084, -8.532], [-1.556, 4.976, -8.502], [-4.657, 4.979, -8.493], [-0.003, 0.599, -7.63], [-3.104, 0.6, -7.626], [-0.002, 2.497, -7.619], [-3.107, 2.497, -7.615], [-0.0, 0.013, -5.82], [-0.0, 3.088, -5.839], [-3.105, 0.013, -5.817], [-3.106, 3.088, -5.837], [-1.553, 2.501, -4.931], [-1.553, 0.602, -4.931], [-4.659, 2.501, -4.931], [-4.659, 0.602, -4.931], [-4.659, 0.014, -3.138], [-4.659, 3.089, -3.138], [-1.553, 0.014, -3.138], [-1.553, 3.089, -3.138], [0.0, 2.501, -2.242], [0.0, 0.602, -2.242], [-3.106, 2.501, -2.242], [-3.106, 0.602, -2.242], [-3.106, 0.014, -0.448], [-3.106, 3.089, -0.448], [0.0, 0.014, -0.448], [0.0, 3.089, -0.448], [-4.659, 2.501, 0.448], [-4.659, 0.602, 0.448], [-1.553, 2.501, 0.448], [-1.553, 0.602, 0.448], [-1.553, 0.014, 2.242], [-1.553, 3.089, 2.242], [-4.659, 0.014, 2.242], [-4.659, 3.089, 2.242], [-3.106, 2.501, 3.138], [-3.106, 0.602, 3.138], [0.0, 2.501, 3.138], [0.0, 0.602, 3.138], [0.0, 0.014, 4.931], [0.0, 3.089, 4.931], [-3.106, 0.014, 4.931], [-3.106, 3.089, 4.931], [-1.554, 2.501, 5.819], [-1.554, 0.603, 5.837], [-4.658, 2.501, 5.819], [-4.659, 0.603, 5.838], [-4.656, 4.986, 7.619], [-1.551, 4.986, 7.616], [-4.655, 3.088, 7.628], [-1.555, 3.088, 7.628], [-6.21, 2.494, 8.49], [-6.211, 0.6, 8.531], [-3.102, 0.597, 8.536], [-3.105, 2.492, 8.503], [-6.219, 4.979, 10.306], [-6.212, 3.094, 10.302], [-3.088, 4.977, 10.313], [-3.108, 3.088, 10.335], [-1.545, 0.599, 11.218], [-1.538, 2.5, 11.205], [-4.673, 2.497, 11.174], [-4.651, 0.606, 11.179], [-1.538, 0.359, 13.135], [-4.7, 0.301, 13.015], [-1.614, 2.885, 13.575], [-5.446, 2.828, 13.938], [-3.34, 1.582, 14.744], [-3.337, 4.126, 14.769], [-5.393, 0.373, 15.71], [-1.377, 2.843, 15.909], [-2.343, 0.364, 16.813], [-4.38, 2.857, 16.728], [-6.435, 1.602, 17.7], [-6.429, 4.118, 17.689], [-2.343, 2.893, 18.594], [-4.358, 0.341, 18.632], [-5.278, 2.852, 19.563], [-1.339, 0.396, 19.607], [-3.305, 4.096, 20.715], [-3.364, 1.603, 20.581]]}, "structure_relaxed_in_r2scan": {"lattice_angstrom": [[0.0, 4.974, 0.0], [-6.212, 0.0, 0.0], [2.665, -1.284, 37.045]], "species": ["Al", "Al", "Cu", "Al", "Cu", "Al", "Al", "Al", "Al", "N", "N", "Al", "N", "Al", "N", "Al", "N", "N", "Al", "Al", "N", "N", "Al", "Al", "Al", "N", "Al", "N", "Al", "N", "Al", "N", "Al", "N", "Al", "N", "Al", "N", "Al", "N", "Al", "N", "Al", "N", "Al", "N", "Al", "N", "Al", "N", "Al", "N", "Al", "N", "Al", "N", "Al", "N", "Al", "N", "Al", "N", "Al", "N", "Al", "Al", "N", "N", "Al", "N", "N", "Al", "Al", "N", "Al", "N", "N", "Al", "Al", "N", "Al", "Al", "Cu", "Al", "Cu", "Cu", "Al", "Al", "Al", "Al", "Cu", "Cu", "Al", "Al", "Al", "Al", "Cu", "Cu"], "cartesian_positions_angstrom": [[-3.777, 4.279, -15.773], [-1.788, 1.686, -15.586], [-4.26, 1.929, -15.057], [-1.179, 4.171, -14.772], [-2.854, 0.48, -13.652], [-5.257, 0.248, -13.667], [-3.053, 2.948, -13.111], [-6.16, 2.656, -13.031], [-3.11, 5.026, -11.26], [-3.111, 3.113, -11.205], [-0.009, 3.106, -11.179], [-6.206, 4.998, -11.195], [-1.55, 0.615, -10.322], [-1.568, 2.503, -10.326], [-4.653, 0.62, -10.3], [-4.654, 2.508, -10.319], [-1.557, 3.091, -8.524], [-4.657, 3.093, -8.52], [-1.554, 4.988, -8.526], [-4.654, 4.989, -8.516], [-0.001, 0.604, -7.624], [-3.102, 0.605, -7.62], [-0.002, 2.503, -7.629], [-3.106, 2.504, -7.624], [-0.0, 0.014, -5.832], [-0.0, 3.089, -5.83], [-3.105, 0.014, -5.83], [-3.106, 3.09, -5.827], [-1.553, 2.501, -4.931], [-1.553, 0.602, -4.931], [-4.659, 2.501, -4.931], [-4.659, 0.602, -4.931], [-4.659, 0.014, -3.138], [-4.659, 3.089, -3.138], [-1.553, 0.014, -3.138], [-1.553, 3.089, -3.138], [0.0, 2.501, -2.242], [0.0, 0.602, -2.242], [-3.106, 2.501, -2.242], [-3.106, 0.602, -2.242], [-3.106, 0.014, -0.448], [-3.106, 3.089, -0.448], [0.0, 0.014, -0.448], [0.0, 3.089, -0.448], [-4.659, 2.501, 0.448], [-4.659, 0.602, 0.448], [-1.553, 2.501, 0.448], [-1.553, 0.602, 0.448], [-1.553, 0.014, 2.242], [-1.553, 3.089, 2.242], [-4.659, 0.014, 2.242], [-4.659, 3.089, 2.242], [-3.106, 2.501, 3.138], [-3.106, 0.602, 3.138], [0.0, 2.501, 3.138], [0.0, 0.602, 3.138], [0.0, 0.014, 4.931], [0.0, 3.089, 4.931], [-3.106, 0.014, 4.931], [-3.106, 3.089, 4.931], [-1.556, 2.497, 5.834], [-1.555, 0.598, 5.829], [-4.659, 2.496, 5.831], [-4.659, 0.597, 5.828], [-4.667, 4.975, 7.626], [-1.566, 4.976, 7.627], [-4.667, 3.076, 7.622], [-1.572, 3.076, 7.629], [-6.223, 2.481, 8.513], [-6.222, 0.586, 8.511], [-3.118, 0.584, 8.528], [-3.124, 2.481, 8.538], [-6.238, 4.961, 10.308], [-6.228, 3.077, 10.296], [-3.117, 4.96, 10.332], [-3.144, 3.071, 10.347], [-1.567, 0.59, 11.171], [-1.563, 2.482, 11.215], [-4.706, 2.483, 11.233], [-4.68, 0.589, 11.177], [-1.498, 0.386, 13.099], [-4.769, 0.359, 13.044], [-1.476, 2.913, 13.546], [-5.334, 2.866, 13.953], [-3.225, 1.64, 14.665], [-3.249, 4.188, 14.665], [-5.23, 0.464, 15.718], [-1.3, 2.932, 15.875], [-2.284, 0.442, 16.736], [-4.285, 2.943, 16.666], [-6.367, 1.693, 17.672], [-6.355, 4.22, 17.605], [-2.288, 2.988, 18.533], [-4.302, 0.447, 18.573], [-5.254, 2.948, 19.539], [-1.262, 0.478, 19.55], [-3.254, 4.19, 20.658], [-3.303, 1.701, 20.533]]}}], "run_times": ["structure search with the learned potential PET-MAD (98 atoms): 879 s on 16 vCPUs (AMD EPYC).", "r²SCAN relaxation in our DFT code (98 atoms): 84 s on 16 vCPUs (AMD EPYC).", "r²SCAN single point in our DFT code (98 atoms): 275 s on 16 vCPUs (Intel Xeon)."]}